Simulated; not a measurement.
{"formula": "Na4HgP2", "space_group": "R-3m", "property": "point defect", "of": {"defect": "Na vacancy", "site": ["Na", "6c", 0, 0, 0.4019]}, "method": {"name": "r²SCAN+rVV10 supercell at one k-point, searched from several starting structures in PBEsol, corrected for its size, and set against HSE06's band edges", "program": "VASP 6.6.1, with our DFT code for the band edges and the permittivity, and pydefect 0.10.1 for the correction", "known_error": "This sort of defect wasn't checked systematically, but donors' levels deeper than 0.1 eV were 0.4 eV from measured ones on average, and anion vacancies' 0.6 eV, and localised holes were up to 0.8 eV too deep; formation energies were 0.5 eV off for Schottky and Frenkel pairs, nearly all in halides, and a like calculation of neutral oxygen vacancies was 0.8 eV off."}, "notes": ["The remaining notes are on the crystal's structure and ground state.", "Without spin–orbit coupling, a narrow gap in r²SCAN+rVV10 of a compound of Sb, Te, Hg or Tl can be too wide as well as too narrow."], "caution": "Some of these results are doubtful; see the notes after them.", "values": {"host_band_gap_eV": 1.58, "stable_charges": [0, -1], "further_charges_may_be_stable": true, "transition_levels": [{"charges": "0/-1", "above_valence_band_eV": 0.72, "below_conduction_band_eV": 0.86, "kind": "hole localised at the defect"}], "formation_energy_with_fermi_level_at_valence_band_top_eV": {"0": 1.2, "-1": 1.93}, "formation_energy_with_fermi_level_in_mid_gap_eV": 1.13, "growth_for_these_energies": {"favours_the_defect": "most", "chemical_potentials_from_elements_at_0_K_eV": {"Na": -0.48}, "in_equilibrium_with": ["solid NaHg₂ from the Materials Project", "solid Na₅P₄ (structure by analogy)"]}, "opposite_growth": {"chemical_potentials_from_elements_at_0_K_eV": {"Na": -0.38}, "in_equilibrium_with": ["solid NaHg₂ from the Materials Project", "solid Na₃P from the Materials Project"], "adds_to_formation_energy_eV": 0.09}, "unpaired_electrons": {"0": 1, "-1": 0}}, "structure": {"cell": {"a": 4.949, "c": 25.442}, "sites": [["Na", "6c", 0, 0, 0.2066], ["Na", "6c", 0, 0, 0.4019], ["Hg", "3a", 0, 0, 0], ["P", "6c", 0, 0, 0.0937]], "relaxed_in": "r²SCAN+rVV10", "starting_structure": "a measured one from the Crystallography Open Database"}, "ground_state": {"method": "r²SCAN+rVV10", "program": "our DFT code", "energy_above_hull_meV_per_atom": 0, "magnetic_order": "none"}, "notes_on_the_results": {"notes": ["Charges from +1 to −1 were calculated, in a supercell of 56 atoms whose images lie 9.9 Å apart. There, at one mean-value k-point, away from Γ, VASP relaxed ten defect structures with PBEsol, and then, with r²SCAN+rVV10, the best at each charge that the defect held. A relaxation stops, often at its first step in the second functional, once it is predicted to gain under 4 meV more in the first or 8 meV in the second, and that gain is counted. One that runs out of steps may have up to 50 meV left. The size correction (after Kumagai and Oba) uses a static permittivity of 6.9 to 11.9 by axis. Of two sites it is on the one that is lowest at a charge of −1, by 0.05 eV in PBEsol. Its other charges were started only there, and on another site its levels may differ.", "Aligned by the mean electrostatic potential, HSE06's valence-band top lies 0.25 eV below r²SCAN+rVV10's, and its conduction-band bottom 0.16 eV above r²SCAN+rVV10's, whose gap is 1.17 eV with the supercell's settings. These values leave out spin–orbit coupling, which narrows the ground state's gap by 0.06 eV. Unless it is said below, a deep level stays put while those edges move, so its depth changes by that edge's shift.", "At the level (0/−1) the hole is localised on and around one P (one with 1 Hg and 6 Na neighbours). Its energy is taken from the orbital that it empties, in the distorted cell with that orbital filled, since r²SCAN would spread it out, and moves with the valence-band top from r²SCAN to HSE06. In our tests holes that spread this far over their neighbours came out 0.2 to 0.3 eV too deep in a cell of the usual size. It isn't known whether the defect can turn positive, since no starting structure put a second hole into the first one's distortion.", "At a charge of −1, its 3 nearest P (at first 2.93 Å away) move about 0.15 Å outwards, its 3 nearest Na (at first 3.22 Å away) move about 0.45 Å inwards, and its 3 nearest Hg (at first 3.35 Å away) move about 0.05 Å inwards. At a charge of 0 the defect has the localised hole. 37% of its orbital is on one P, with 37% in all on three more P and 6% on one Hg, up to 4.8 Å away. The first P's bond to Hg, of 2.37 Å, hardly changes, and its 6 bonds to Na, of 2.81 to 2.87 Å, lengthen by between 0.04 and 0.12 Å.", "The following capture's numbers are only for information, and aren't settled, since the carrier is loosely trapped, and in GaN such a one's emission came out 0.8 eV too low. At a charge of 0 the defect can capture an electron from the conduction-band bottom, which frees 0.86 eV. The atoms then move, by 2.1 amu^½ Å in mass-weighted distance, and give 0.29 eV to phonons, so the emission peaks at 0.57 eV. Of that relaxation, 0.16 eV is the correction for the cell's size, mostly for the ions' polarisation beyond it. The motion and its forces are only those within the cell. By the forces that set off that motion, the phonons' mean energy is 26 meV, and so the Huang–Rhys factor is 11. That makes the band 0.20 eV wide at half its height in the cold, and 0.30 eV at 300 K. The two states' parabolas cross 0.28 eV up, which is the classical barrier to capture without light. Any error in HSE06's gap passes into these energies."]}, "run_times": {"this_property": ["Our DFT code, r²SCAN single point, 2 runs (7 atoms): 5 s (50 k-points) and 8 s (256 k-points) on 4 vCPUs (AMD EPYC).", "Our DFT code, r²SCAN single point with band energies, 4 runs (7 atoms, 50 k-points): from 6 s (bands at 19 k-points) to 8 s (bands at 56 k-points) on 4 vCPUs (AMD EPYC), summing to 28 s.", "Our DFT code, HSE06 single point with band energies (7 atoms, 108 k-points, bands at 3 k-points): 36 s on 16 vCPUs (Intel Xeon).", "Our DFT code, r²SCAN single point with band energies (7 atoms, 108 k-points, bands at 4 k-points): 7 s on 4 vCPUs (Intel Xeon).", "Our DFT code, r²SCAN DFPT Γ-point phonons, permittivity and Born charges with their ground state (7 atoms, 108 k-points, further k-points of its own for the field's response): 50 s on 16 vCPUs (Intel Xeon).", "pydefect, finite-size charge corrections, 14 runs: 2 to 3 s each on 4 vCPUs (AMD EPYC), summing to 37 s.", "Its runs, timed or not, include those on the perfect crystal, and any on an element, but not those behind its hull of competing phases."]}}